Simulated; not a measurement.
{"formula": "LaRu2Al3", "space_group": "Cmcm", "property": "optical response and colour of a metal", "method": {"name": "r²SCAN", "program": "dft", "known_error": "In our tests on 21 metals, its reflectance near 633 nm missed the measured one by 4 percentage points in the median, but by 19 to 28 in copper, TiN and AuAl₂, and in an earlier test by 38 in VN."}, "notes": ["The spectrum is that of independent particles, without local fields or spin–orbit coupling. The free electrons' damping isn't calculated, but taken as 0.1 eV. The transitions between bands are smeared by 0.1 eV, and their lifetimes, which would smooth peaks and dips, are left out.", "A reflectance is a flat surface's at normal incidence, and the colour is that of its mirror reflection in daylight. They and ε are means over polarisations. The film is free-standing and has that mean ε, and the sunlight is AM1.5G. The sphere is far smaller than the wavelength, and a value for a range is a mean over photon energy.", "r²SCAN misplaces the f levels of La, so the transitions from or to them are unreliable.", "The lowest plasmon is taken as the first energy at which ε₁ rises through zero with an ε₂ under 2, or under 5 if that zero is sharp. The strongest peak of energy loss can lie far higher. Over 8 eV ε₁ often grazes zero, so the plasmon can be many eV wide, and another zero could have counted. Its energy hasn't been tested against measurement."], "values": {"unscreened_plasma_energy_of_free_electrons_eV": 3.38, "least_unscreened_plasma_energy_over_polarisations_eV": 3.19, "polarisation_of_plasmon_and_onset": "along c", "lowest_plasmon_eV": 15.54, "interband_onset_eV": null, "reflectance_percent": {"450 nm": 43, "550 nm": 50, "633 nm": 57, "650 nm": 58}, "permittivity_at_633_nm": {"ε1": -6.4, "ε2": 14}, "interband_ε2": {"0.5 eV": 78, "0.75 eV": 57, "1 eV": 38, "1.25 eV": 28, "1.5 eV": 23, "2 eV": 13, "3 eV": 8.3, "5 eV": 7.5}, "plasmonic_quality_−ε1/ε2_at_633_nm": 0.45, "colour_CIELAB": {"L*": 77, "a*": 2, "b*": 8, "C*": 8}, "sunlight_absorbed_by_an_opaque_piece_percent": 40, "daylight_through_a_10_nm_film_percent": 35, "width_of_hyperbolic_range_eV": 0.0, "absorption_of_a_small_sphere_in_water_um2_per_um3": {"400 to 700 nm": 23, "700 to 1350 nm": 5.9}, "mean_interband_ε2_from_800_to_2500_nm": 42}, "structure": {"cell": {"a": 10.003, "b": 7.784, "c": 5.72}, "sites": [["La", "4c", 0, 0.1539, 0.25], ["Ru", "8e", 0.2969, 0, 0], ["Al", "4c", 0, 0.5521, 0.25], ["Al", "8g", 0.1932, 0.7773, 0.25]], "relaxed_in": "r²SCAN", "starting_structure": "a calculated one from the Alexandria database"}, "ground_state": {"method": "r²SCAN", "program": "dft", "energy_above_hull_meV_per_atom": 88, "magnetic_order": "none"}, "notes_on_the_results": {"notes": ["The free electrons' plasma energy is 3.38 eV (3.2 along a, 3.2 along b and 3.7 along c). The plasmon is given for light polarised along c, where the crystal conducts best. That polarisation's ε₁ first rises through zero at 2.20 eV, but with an ε₂ of 8.0 that is too damped to count as a plasmon. The lowest zero that is sharp, or has little loss, is the plasmon at 15.54 eV.", "For light polarised along c, the ε₂ of the transitions between bands is already over 1 at 0.3 eV, the lowest energy that is looked at, so no onset is given. A clear window, in which it stays under 1 just above the plasmon, is looked for only where the plasmon lies under 5 eV.", "At 633 nm, by axis, ε is −6.8 + 18i along a, −10 + 16i along b and −2.2 + 8.7i along c. Depending on the polarisation, it reflects 60% along a, 65% along b and 46% along c, a contrast of 19 points.", "The absorption of a small sphere of it in water has no strong, clear peak between 0.5 and 5 eV, but rises to 53 μm² per μm³ by 5 eV. The sphere's plasmon needs ε₁ near −3.5 and a small ε₂.", "From 2.21 eV to 6.23 eV, ε₁ is negative for one polarisation and positive for another, and that is the widest of several such stretches. But to count as hyperbolic it has to be larger in size than ε₂ in both, and no such range is 0.05 eV wide. Within that stretch it comes nearest at 4.08 eV, where ε is 0.54 + 7.4i along a, −2.2 + 8.1i along b and 3.2 + 8.7i along c."]}, "run_times": {"this_property": ["r²SCAN single point with independent-particle optics (12 atoms, 288 k-points, 144-point k-mesh for the optics, 163 bands, k·p interpolation between the k-points): 1.9 min on 4 vCPUs (AMD EPYC)."]}}